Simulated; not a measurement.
{"formula": "Ga4GeSb2Te", "space_group": "I-42m", "property": "point defect", "of": {"defect": "Cr on Ga's site"}, "method": {"name": "HSE06 supercell at one k-point, with the atoms held where r²SCAN+rVV10 left them after a search in PBEsol, and corrected for its size", "program": "VASP 6.6.1, with our DFT code for the band gap and the permittivities, our DFT code for the step to the valence-band top, and pydefect 0.10.1 for the correction", "known_error": "Twelve levels of V to Ni in five semiconductors, none an oxide or halide, lay 0.2 eV too near the valence band on average and up to 0.75. Any check of this hybrid's levels against measurement, here or in the notes, used r²SCAN's step from the supercell's highest filled level to the valence-band top. None was repeated with the hybrid's own step, which is used here. That step is calculated in our DFT code, and is taken to be the same in VASP."}, "notes": ["Charges from +3 to −3 were calculated, in a supercell of 48 atoms whose images lie 11.3 Å apart. There, at one mean-value k-point, away from Γ, VASP relaxed 39 defect structures with PBEsol, and then, with r²SCAN+rVV10, the best at each charge that the defect held. A relaxation stops, often at its first step in the second functional, once it is predicted to gain under 4 meV more in the first or 8 meV in the second, and that gain is counted. One that runs out of steps may have up to 50 meV left. The size correction (after Kumagai and Oba) uses a static permittivity of 16.1 to 16.5 by axis.", "Where Cr has a partly filled d or f shell, its levels are less sure, since its structures and spins come from semilocal functionals, and a hybrid too can misplace such a shell.", "Only the nearest neighbours are listed, so longer bonds may be left out.", "The remaining notes are on the crystal's structure and ground state.", "The ground state's two gaps alone don't show whether spin–orbit coupling has inverted the bands.", "Without spin–orbit coupling, a narrow gap in r²SCAN+rVV10 of a compound of Sb, Te, Hg or Tl can be too wide as well as too narrow.", "With spin–orbit coupling a gap in r²SCAN+rVV10 is usually too narrow, unless the bands are inverted, so it needn't be nearer the real one than the gap without."], "structure": {"cell": {"a": 6.022, "c": 12.047}, "sites": [["Ga", "8i", 0.228, 0.228, 0.1223], ["Ge", "2a", 0, 0, 0], ["Sb", "4d", 0, 0.5, 0.25], ["Te", "2b", 0, 0, 0.5]], "relaxed_in": "r²SCAN+rVV10", "starting_structure": "a calculated one, made by putting other elements into a structure from the Materials Project or the Crystallography Open Database and relaxing it with the learned potential PET-OMat"}, "values": {"host_band_gap_eV": 0.91, "stable_charges": [0, -1], "transition_levels": [{"charges": "0/-1", "above_valence_band_eV": 0.39, "below_conduction_band_eV": 0.52}]}, "ground_state": {"method": "r²SCAN+rVV10", "program": "our DFT code", "energy_above_hull_meV_per_atom": 5, "magnetic_order": "none"}, "notes_on_the_results": {"notes": ["VASP then ran HSE06 on six of the defect's structures and on the perfect cell, with the atoms held. Those are the states that were stable in r²SCAN or might become so, with any other spin that lay lowest in PBEsol but that neither of the two could hold, and the hybrid hasn't tested any other charge. The valence-band top is the perfect cell's highest level, moved by HSE06's own step from its k-point to the true top, and the gap of 0.9 eV is HSE06's by our DFT code. These values leave out spin–orbit coupling, which narrows the ground state's gap by 0.19 eV. The step from the perfect cell's highest filled level to the valence-band top is 0.52 eV, by two HSE06 runs in our DFT code on r²SCAN+rVV10's structures: the perfect supercell at its one k-point, and the crystal's own cell on a k-mesh. Having only one k-point shifts that level, usually downwards through the exact exchange, and counting the step from it cancels that error.", "As the Fermi level rises through the gap, the defect's charge goes from 0 to −1. (0/−1) lies 0.39 eV above the valence-band top and 0.52 eV below the conduction-band bottom. No positive state was found to be stable in the gap (though the crossing (+1/0) lies only 0.39 eV inside the valence band).", "Counting from the valence-band top, the study from r²SCAN+rVV10's energies, in the same gap, has (0/−1) at 0.45 eV.", "At a charge of 0, with three unpaired electrons and 83% of the atoms' spin on one Cr, it has 1 Ge at 2.48 Å, 2 Sb at 2.66 Å and 1 Te at 2.68 Å, where Ga had 1 Ge at 2.44 Å, 2 Sb at 2.63 Å and 1 Te at 2.75 Å, and lies 0.3 Å off the site. At a charge of −1, with four unpaired electrons and 90% of the atoms' spin on one Cr, it has 1 Ge at 2.48 Å, 2 Sb at 2.65 Å and 1 Te at 2.69 Å, where Ga had 1 Ge at 2.44 Å, 2 Sb at 2.63 Å and 1 Te at 2.75 Å, and lies 0.3 Å off the site.", "In HSE06 some of the charge is in a band at a charge of +3 and −3, so those are left out."]}, "run_times": {"this_property": ["Our DFT code, r²SCAN single point, 2 runs (8 atoms): 8 s (75 k-points) and 9 s (200 k-points) on 4 vCPUs (Intel Xeon).", "Our DFT code, r²SCAN single point with band energies, 3 runs (8 atoms, 5×5×5 k-mesh): from 9 s (bands at 4 k-points) to 20 s (bands at 70 k-points) on 4 vCPUs (Intel Xeon), summing to 39 s.", "Our DFT code, HSE06 single point with band energies (8 atoms, 75 k-points, bands at 1 k-point): 53 s on 16 vCPUs (AMD EPYC).", "Our DFT code, r²SCAN DFPT Γ-point phonons, permittivity and Born charges with their ground state (8 atoms, 200 k-points, further k-points of its own for the field's response): 2.4 min on 16 vCPUs (Intel Xeon).", "pydefect, finite-size charge corrections, 47 runs: 2 to 4 s each on 4 vCPUs (AMD EPYC), summing to 1.8 min.", "Our DFT code, HSE06 single point of the perfect supercell for the step to the valence-band top (48 atoms, 1 k-point): 10 s on 16 vCPUs (Intel Xeon).", "Our DFT code, HSE06 single point with band edges for the step to the valence-band top (8 atoms, 100 k-points): 18 s on 16 vCPUs (Intel Xeon).", "Its runs, timed or not, include those on the perfect crystal, and the semilocal search for the defect's structures."]}}